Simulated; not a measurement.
{"formula": "LaScMgGa", "space_group": "F-43m", "property": "Bader charges", "method": {"name": "r²SCAN, with Bader's analysis of the density", "program": "our DFT code", "known_error": "In our tests on over 100 crystals, our DFT code's and VASP's mean charges of an element differed by 0.01 e in the median, and by about 0.3 e at most, in perchlorates, where our DFT code's match a calculation with all the electrons."}, "notes": ["A Bader charge is not an oxidation state: in a salt it's usually smaller, and in an alloy it also counts how the atoms share the space.", "Our own script averages the atoms' charges, and gives any maximum of the density on a bond between two like atoms of a non-metal or metalloid to those atoms.", "Electrons between the atoms, as in an electride, count as an atom's unless the density has a maximum there."], "structure": {"cell": {"a": 7.307}, "sites": [["La", "4a", 0, 0, 0], ["Sc", "4b", 0.5, 0.5, 0.5], ["Mg", "4c", 0.25, 0.25, 0.25], ["Ga", "4d", 0.75, 0.75, 0.75]], "relaxed_in": "r²SCAN", "starting_structure": "a calculated one from the Alexandria database"}, "values": {"mean_charges_e": {"La": 0.85, "Sc": 1.21, "Mg": -0.02, "Ga": -2.04}, "mean_basin_volumes_Å3": {"La": 26.4, "Sc": 15.9, "Mg": 20.1, "Ga": 35.0}}, "ground_state": {"method": "r²SCAN", "program": "our DFT code", "energy_above_hull_meV_per_atom": 120, "magnetic_order": "none"}, "run_times": {"this_property": ["Our DFT code, r²SCAN single point with Bader charges (4 atoms, 13×13×13 k-mesh): 20 s on 4 vCPUs (Intel Xeon)."]}}